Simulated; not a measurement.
{"formula": "La3Pd7Ge4", "space_group": "C2/m", "property": "Bader charges", "method": {"name": "r²SCAN, with Bader's analysis of the density", "program": "our DFT code", "known_error": "In our tests on over 100 crystals, our DFT code's and VASP's mean charges of an element differed by 0.01 e in the median, and by about 0.3 e at most, in perchlorates, where our DFT code's match a calculation with all the electrons."}, "notes": ["Sites are numbered by element in the order of the structure's list, and are given only where an element's atoms differ by 0.05 e or more.", "A Bader charge is not an oxidation state: in a salt it's usually smaller, and in an alloy it also counts how the atoms share the space.", "Our own script averages the atoms' charges, and gives any maximum of the density on a bond between two like atoms of a non-metal or metalloid to those atoms.", "Electrons between the atoms, as in an electride, count as an atom's unless the density has a maximum there."], "values": {"mean_charges_e": {"La": 1.56, "Pd": -0.56, "Ge": -0.19}, "charges_of_unlike_sites_e": {"Pd1": -0.61, "Pd2": -0.56, "Pd3": -0.56, "Pd4": -0.53, "Ge1": -0.12, "Ge2": -0.25}, "mean_basin_volumes_Å3": {"La": 20.5, "Pd": 19.6, "Ge": 17.5}}, "structure": {"cell": {"a": 16.246, "b": 4.197, "c": 9.779, "beta": 126.22}, "sites": [["La", "2a", 0, 0, 0], ["La", "4i", 0.3268, 0, 0.3314], ["Pd", "2c", 0, 0, 0.5], ["Pd", "4i", 0.1702, 0, 0.4226], ["Pd", "4i", 0.3053, 0, 0.9662], ["Pd", "4i", 0.4925, 0, 0.727], ["Ge", "4i", 0.11, 0, 0.8277], ["Ge", "4i", 0.3348, 0, 0.7261]], "relaxed_in": "r²SCAN", "starting_structure": "a calculated one from the Alexandria database"}, "ground_state": {"method": "r²SCAN", "program": "our DFT code", "energy_above_hull_meV_per_atom": 34, "magnetic_order": "none"}, "run_times": {"this_property": ["Our DFT code, r²SCAN single point with Bader charges (14 atoms, 375 k-points): 29 s on 16 vCPUs (AMD EPYC)."]}}